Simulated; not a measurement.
{"formula": "BeB2C2", "space_group": "Pmmn", "property": "spin–orbit splittings at the band edges", "method": {"name": "r²SCAN with spin–orbit coupling", "program": "dft", "known_error": "In our tests on 11 semiconductors with no atom heavier than tellurium, r²SCAN's split-off energies were typically 5% under the measured ones (in Carrier and Wei, arXiv:cond-mat/0403409), while its gaps are usually too narrow, and its spin splittings have had only one test against measurement (Sakano et al., arXiv:1205.3005)."}, "notes": ["The bands, and so the gap, were made self-consistent with spin–orbit coupling, with no atom moved.", "The crystal has an inversion, which with time reversal keeps every level twofold, so no band's spins are split.", "Coordinates of k are in the reciprocal axes of the conventional cell."], "caution": "The crystal's structure or ground state is in some doubt; see the notes after the results.", "values": {"r²SCAN_gap_without_the_coupling_eV": 0.42, "r²SCAN_gap_with_the_coupling_eV": 0.41, "valence_top_at": "near k = (0, 0.33, 0)", "conduction_bottom_at": "near k = (0.29, 0, 0)", "valence_spin_splitting_meV": 0, "valence_spin_splitting_coefficient_α_eV_Å": 0, "conduction_spin_splitting_meV": 0, "conduction_spin_splitting_coefficient_α_eV_Å": 0}, "structure": {"origin_choice": 2, "cell": {"a": 5.414, "b": 6.134, "c": 4.684}, "sites": [["Be", "4e", 0.25, 0.0465, 0.182], ["B", "2a", 0.25, 0.25, 0.5204], ["B", "2b", 0.25, 0.75, 0.5021], ["B", "4f", 0.5017, 0.25, 0.007], ["C", "2a", 0.25, 0.25, 0.8547], ["C", "2b", 0.25, 0.75, 0.1671], ["C", "4f", 0.0071, 0.25, 0.3384]], "relaxed_in": "r²SCAN", "starting_structure": "a calculated one from the Materials Project"}, "ground_state": {"method": "r²SCAN", "program": "dft", "energy_above_hull_meV_per_atom": 12, "magnetic_order": "none"}, "notes_on_the_results": {"notes": ["Without the coupling, neither edge is a threefold level that lies clear of the other bands, so no split-off energy is given.", "The remaining notes are on the crystal's structure and ground state.", "In r²SCAN, a gap as narrow as this crystal's is often half the real one, or less."]}, "run_times": {"this_property": ["r²SCAN+SOC single point with band energies (20 atoms, 96 k-points, with a search for the band edges over many further k-points): 6 s on 16 vCPUs (AMD EPYC)."]}}